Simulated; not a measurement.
{"step": "CHOH* → CH* + OH*", "face": "RhAl(110)", "about": "Part of a network of reactions for the thermal atomic layer deposition of RhAl on itself. The slab was cut from the crystal at rev-vdW-DF2's lattice (a = 2.990 Å), and is 6.4 Å thick, with its lowest 50% of atoms held and Al and Rh outermost. In rev-vdW-DF2 it had the lowest surface energy of 8 endings of 5 low-index faces that aren't polar, each in its smallest cell, at chemical potentials midway between those of the film's equilibria with its two neighbouring solids. In rev-vdW-DF2's tests of this slab with Cl, CO and an adatom, a finer k-mesh than the energies' moved an energy of adsorption by up to 0.04 eV (2.3%), a wider cell (where the site was the same) by 0.009 eV (0.5%), and more held layers by 0.06 eV (3.7%), where the percentages are of those energies' mean size.", "method": "Plane-wave PAW DFT in our DFT code. rev-vdW-DF2 made the structures and vibrations, from starts that learned potentials proposed, and r²SCAN+rVV10, optB88-vdW and RPBE are single points on those structures. optB88-vdW is close kin to rev-vdW-DF2, so their agreement shows little, and RPBE has no dispersion, so it binds large fragments too weakly. A star marks what is adsorbed. Each fragment is alone in its cell on a clean face, where a film that grows is crowded and rough. Energies are electronic, with no zero-point energy unless they say so. The slab is Al32Rh32, with its lowest 32 atoms held, in a cell of 1.01 nm² by 22.5 Å, with a dipole correction. Its k-mesh is 2×2 shifted for structures and 3×3 for energies, which are extrapolated from a Gaussian smearing of 0.2 eV. Each energy had a search for lower electronic states. rev-vdW-DF2's also tested for a magnet, and the other methods have spin only where it found one. Wavenumbers are with the slab held still, so by the reduced mass the stretch of a bond to one of its atoms is too low, by up to about half where that atom is much the lighter. Reactants and products are each at their lowest found, and apart, from runs that aren't among those timed here. Atoms count as bonded within 1.22 times the sum of their covalent radii plus 0.1 Å, and hollows of different stacking aren't told apart.", "search": "The learned potential PET-MAD began 18 scans and 40 guesses with the bonds half made, and refined the lowest, which it also tried at 24 other places. Another learned potential climbed from 32 copies of the lowest tops. DFT tried 2 of the lowest paths, and a lower one may exist. Moves between sites and conformers are taken to be faster than the step. One calculator jumped between all these structures, which is the likely cause of any warning on its trajectory's energy.", "known_errors": ["Against 15 barriers of small molecules on Ru, Rh, Ir and NiAl, derived from measurements (three are those of functionals that match molecular beams, one of them RPBE), the mean absolute error was 0.41 eV (46% of the mean size) in rev-vdW-DF2, 0.50 (55%) in r²SCAN+rVV10, 0.35 (39%) in optB88-vdW and 0.16 (18%) in RPBE. On average rev-vdW-DF2 put the 7 from the gas 0.56 eV (77%) too low, the 5 splittings on the surface 0.29 eV (31%) too low and the 3 recombinations 0.28 eV (22%) too high. In rev-vdW-DF2, 29 differences between them of over 0.2 eV (0.87 on average) were 58% off, and 86% had the right sign. So rev-vdW-DF2 missed our pass mark (0.2 eV and 25%, with differences under 50% off and 85% right in sign). RPBE met it. Trends between faces are barely tested. No measured case had a halogen, a precursor or a large ligand, or was on Mo or a silicide.", "A random 162 steps were searched again on PET-MAD alone, about three times as hard and from another seed. In rev-vdW-DF2 its top was over 0.1 eV lower (about 14% of a typical barrier) in 24, and that much higher in 11. Only 10 of the lower ones were converged saddles that lead to the products, and those were at most 0.5 eV lower.", "As a test of the program alone, VASP made r²SCAN+rVV10 single points on the same structures for 1099 steps of smaller fragments without spin. Its barriers differed from our DFT code's by a mean 0.004 eV (0.6% of their mean size), and by at most 0.03."], "outcome": "The top is a saddle that was converged on DFT's forces, with a negative curvature along its mode. DFT relaxations from its two sides gave the structures before and after it. Those could stop at 0.05 eV/Å, so either may be a shelf and no true minimum.", "top_above_the_reactants_eV": {"rev-vdW-DF2": 0.32, "r²SCAN+rVV10": 0.34, "optB88-vdW": 0.27, "RPBE": 0.45, "range": "0.18 eV, 52% of their mean size (0.07 eV without RPBE)"}, "reaction_energy_eV": {"rev-vdW-DF2": -0.53, "r²SCAN+rVV10": -0.67, "optB88-vdW": -0.65, "RPBE": -0.19, "range": "0.48 eV, 94% of their mean size (0.14 eV without RPBE)", "signs": "agree"}, "rates": {"about": "By transition-state theory, at kT/h over the highest in free energy of the top and the two sides, with no tunnelling, diffusion or count of equivalent paths. Where two fragments meet, a constant is per site, and is to be multiplied by both coverages. The adsorbate's atoms vibrate harmonically on a rigid slab, with imaginary modes and those under 50 cm⁻¹ raised to that, which understates the entropy of what is loosely bound.", "°C": [200, 300, 400], "forward": {"rev-vdW-DF2_zero_point_change_to_the_top_eV": -0.09, "rev-vdW-DF2_prefactor_over_the_top_at_300_°C_per_s": "2.2e+12", "log10_rate_constant_per_s": {"rev-vdW-DF2": [9.8, 10.3, 10.7], "r²SCAN+rVV10": [9.6, 10.1, 10.5], "optB88-vdW": [10.3, 10.7, 11.0], "RPBE": [8.4, 9.1, 9.7], "range": [1.9, 1.6, 1.3], "range_without_RPBE": [0.7, 0.6, 0.5]}}, "backward": {"rev-vdW-DF2_zero_point_change_to_the_top_eV": 0.01, "rev-vdW-DF2_prefactor_over_the_top_at_300_°C_per_s": "5.4e+12", "log10_rate_constant_per_s": {"rev-vdW-DF2": [3.6, 5.2, 6.3], "r²SCAN+rVV10": [1.9, 3.8, 5.1], "optB88-vdW": [2.8, 4.5, 5.8], "RPBE": [5.8, 7.0, 7.9], "range": [3.9, 3.2, 2.8], "range_without_RPBE": [1.7, 1.4, 1.2]}}}, "in_rev-vdW-DF2": {"apart": {"CHOH*": "C to 1 Rh", "CH*": "C to 2 Al and 2 Rh", "OH*": "O to 2 Al and 1 Rh"}, "along_the_path": {"before": {"eV_against_the_top_on_the_structures_mesh": -0.25, "parting_C1–O3_Å": 1.5, "bonded": "C to 1 Al and 2 Rh; O to 1 Al"}, "top": {"eV_against_the_top_on_the_structures_mesh": 0.0, "parting_C1–O3_Å": 2.01, "bonded": "C to 1 Al and 2 Rh; O to 1 Al"}, "after": {"eV_against_the_top_on_the_structures_mesh": -0.42, "parting_C1–O3_Å": 3.1, "bonded": "C to 2 Al and 2 Rh; O to 1 Al and 1 Rh"}}, "at_the_top": {"bonds_to_the_slab_Å": {"C1–Rh(s)": [2.0, 2.0], "C1–Al(s)": [2.39], "O3–Al(s)": [1.82]}, "own_bonds_Å": {"C1–H2": 1.09, "O3–H4": 0.98}, "bader_charge_e": -0.92, "bader_charges_e": {"C1": -0.36, "H2": 0.09, "O3": -1.2, "H4": 0.55}, "work_function_eV": {"clean": 5.05, "with_it": 4.82}, "d_band_centre_of_the_bonded_atoms_when_clean_eV": -1.61, "largest_move_of_a_slab_atom_Å": 0.31, "wavenumbers_cm-1": "247i 136 185 391 480 536 618 667 680 943 3037 3639", "structure_Å": "C1 0.00 0.00 1.36; H2 -0.26 0.21 2.40; O3 1.59 -1.01 2.06; H4 1.25 -1.78 2.57; Al(s) 1.74 -1.22 0.26; Rh(s) 0.66 1.23 -0.08; Rh(s) -0.95 -1.04 -0.07"}}, "run_times": ["a search for a fragment's poses with the learned potential PET-MAD (68 atoms): 146 s on 16 vCPUs (Intel Xeon).", "a search for a step's saddles with the learned potential PET-MAD (68 atoms): 493 s on 16 vCPUs (AMD EPYC).", "rev-vdW-DF2 search for a saddle and its ends in our DFT code, with the learned potential PET-MAD choosing the steps (68 atoms): 484 s on 16 vCPUs (Intel Xeon).", "rev-vdW-DF2 relaxation of a slab in our DFT code (64 atoms): 21 s on 16 vCPUs (AMD EPYC).", "rev-vdW-DF2 single point on a slab in our DFT code, with a search for lower electronic states, 3 runs (64 to 68 atoms): 12 to 172 s each on 16 vCPUs (AMD EPYC).", "r²SCAN+rVV10 single point on a slab in our DFT code, with a search for lower electronic states, 2 runs (64 to 68 atoms): 55 to 99 s each on 16 vCPUs (AMD EPYC).", "optB88-vdW single point on a slab in our DFT code, with a search for lower electronic states, 2 runs (64 to 68 atoms): 19 to 45 s each on 16 vCPUs (AMD EPYC, Intel Xeon).", "RPBE single point on a slab in our DFT code, with a search for lower electronic states, 2 runs (64 to 68 atoms): 16 to 29 s each on 16 vCPUs (AMD EPYC).", "searches for saddles and their ends with a learned potential, and not DFT (68 atoms): 30 s on one shared H100.", "rev-vdW-DF2 force constants of an adsorbate by finite differences in our DFT code (68 atoms): 1,305 s on 16 vCPUs (Intel Xeon)."]}